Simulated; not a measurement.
{"formula": "Na3La2PaSe6", "space_group": "C2/m", "property": "band gap", "method": {"name": "HSE06, without phonons or spin–orbit coupling", "program": "dft", "known_error": "In our tests HSE06 left no gap in two magnets that are measured to have one of about 1 eV or more."}, "notes": ["The calculation keeps the crystal's symmetry, so it could miss a gap that needs orbitals or charges to order, or atoms to pair.", "The remaining notes are on the crystal's structure and ground state.", "Few compounds of Pa have been made, so a missing competing phase is likelier than usual.", "A partly filled 5f shell has several states in r²SCAN, and a calculation can end in one that is up to 0.1 eV per atom above the lowest, with another gap and another ranking of the magnetic orders.", "r²SCAN puts the filled 5f levels of protactinium too high and the empty ones too low, which can close a gap.", "r²SCAN+rVV10 can give a metal moments that are too large, or that the real one lacks, and can choose the wrong order."], "caution": "The crystal's structure or ground state is in some doubt; see the notes after the results.", "values": {"band_gap_eV": 0.0}, "structure": {"cell": {"a": 7.414, "b": 12.856, "c": 7.305, "beta": 109.81}, "sites": [["Na", "2a", 0, 0, 0], ["Na", "4g", 0, 0.3314, 0], ["La", "4h", 0, 0.1652, 0.5], ["Pa", "2d", 0, 0.5, 0.5], ["Se", "4i", 0.259, 0, 0.7433], ["Se", "8j", 0.2422, 0.3378, 0.7434]], "relaxed_in": "r²SCAN+rVV10", "starting_structure": "a calculated one from the Alexandria database"}, "ground_state": {"method": "r²SCAN+rVV10", "program": "dft", "energy_above_hull_meV_per_atom": 29, "band_gap_eV": 0.0, "band_gap_with_spin_orbit_eV": 0.0, "magnetic_order": "antiferromagnetic", "kind_of_order_is_decided_in_this_method": false}, "notes_on_the_results": {"notes": ["The remaining notes are on the crystal's structure and ground state.", "The ground state's moments on protactinium are the spins alone, without the orbital moments that spin–orbit coupling brings. The real moments on protactinium, and their order, may be quite different, or they may vanish.", "The magnetic order is undecided, since the lowest states are too close to rank with confidence."]}, "run_times": {"this_property": ["HSE06 single point with band energies, 2 runs (24 atoms, 24 k-points, bands at 6 k-points, spin-polarised): 16 to 19 min each on 32 vCPUs (AMD EPYC).", "PBEsol+U single point, with its SCF unconverged (24 atoms, 4 k-points, spin-polarised): 5.1 min on 4 vCPUs (AMD EPYC).", "PBEsol+U single point, 3 runs (24 atoms, 4 k-points, spin-polarised): 11 to 52 s each on 4 vCPUs (AMD EPYC), summing to 83 s.", "PBEsol+U search for the lowest filling of the orbitals (24 atoms, 4 k-points, spin-polarised, light settings): 2.4 min on 4 vCPUs (AMD EPYC).", "Together these used 20 vCPU-hours."]}}